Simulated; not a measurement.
{"formula": "Y3ZrO6", "space_group": "R-3", "property": "infrared spectrum", "method": {"name": "r²SCAN, from the harmonic vibrations at Γ and the Born charges", "program": "dft", "known_error": "In our tests of r²SCAN on 200 measured infrared and Raman lines of 41 crystals, half of the frequencies were within 1.6% and nine in ten within 7%, soft ones worst, but no intensity was compared with a measurement."}, "notes": ["By symmetry, the optical modes are 9Ag + 9Eg, seen in Raman spectra alone; and 10Au + 10Eu, seen in infrared spectra alone.", "Only a few kinds of bond are examined in naming a mode's motion, so it may also stretch others.", "The lines are at their harmonic, transverse frequencies, and a negative one is imaginary. Stability away from Γ wasn't calculated. Intensities are areas, averaged over directions and for a mole of the formula as it's written. A relative one has the largest as 100, and is null where symmetry forbids the line. Brackets give the direction of the field that is absorbed. Only the main shares of the kinetic energy are given."], "caution": "Some of these results are doubtful; see the notes after them.", "structure": {"cell": {"a": 9.476, "c": 11.17}, "sites": [["Y", "18f", 0.0368, 0.256, 0.2166], ["Zr", "3a", 0, 0, 0], ["Zr", "3b", 0, 0, 0.5], ["O", "18f", 0.0289, 0.2278, 0.4151], ["O", "18f", 0.032, 0.1871, 0.8849]], "relaxed_in": "r²SCAN", "starting_structure": "a calculated one from the Alexandria database"}, "values": {"infrared_active_lines": 20, "strongest_line_cm-1": null}, "ground_state": {"method": "r²SCAN", "program": "dft", "energy_above_hull_meV_per_atom": 88, "magnetic_order": "none"}, "notes_on_the_results": {"notes": ["In r²SCAN the gap is only 0.19 eV, under the 0.3 eV that we ask of an infrared spectrum. So the spectrum's numbers are only as calculated, and the instability is unsure too. None but the number of lines counts as a value.", "The mode at 175i cm⁻¹ would give the strongest line if its frequency were real. The second strongest line, at 335 cm⁻¹, is 99% as strong as the strongest, so a small error could make them change places.", "The Born charges, as means over directions and each element's atoms, are 4.02 for Y, 3.17 for Zr and −2.54 for O. A line's dipole needn't follow from the mean Born charges, since their principal values run from 2.55 to 5.91 for Y, from −5.26 to 8.29 for Zr and from −3.79 to −0.83 for O.", "An imaginary frequency means that in r²SCAN the crystal would distort along that vibration. Moving the atoms along the vibration at 175i cm⁻¹ would lower the space group to R3.", "The remaining notes are on the crystal's structure and ground state.", "In r²SCAN, a gap as narrow as this crystal's is often half the real one, or less."]}, "run_times": {"this_property": ["r²SCAN DFPT Γ-point phonons, permittivity and Born charges with their ground state (20 atoms, 128 k-points, further k-points of its own for the field's response): 95 s on 16 vCPUs (AMD EPYC)."]}}